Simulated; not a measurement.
{"film": "amorphous In–Ga–Zn oxide (In:Ga:Zn = 2:1:3)", "defect": "one added H", "method": "Plane-wave PAW DFT in VASP 6.6.1, with the potentials In_d, Ga_d_GW, Zn, O and H, at 450 eV, in a periodic amorphous cell of about 72 metal atoms, made self-consistent at the one k-point (¼, ¼, ¼). Each run begins with a rough one in PBEsol, which in a charged cell gives a BRMIX warning, as it starts from neutral atoms. Every run is a single point at a structure that r²SCAN relaxed in our DFT code, in a cell that a learned potential had quenched. A defect's structure is a minimum from a search about one site. It needn't be the lowest there, nor its charge the stable one. The cell has one defect for about 100 O, and a uniform background cancels any charge. Its O are matched to the perfect film's by the least movement, which also names any vacant site, and a distance from the defect is from the nearest of that site and its H. r²SCAN and LAK are meta-GGAs, and HSE06 is a screened hybrid. A shift is a core electron's binding energy, as XPS sees it, less its element's mean in the perfect cell. An initial-state shift has no hole, and is that of the depth of r²SCAN's 1s level, for the metals too. A shift with the hole comes from the cost in total energy of taking an electron from one atom's O 1s, In 3d, Ga 2p or Zn 2p shell and out of the cell, while the valence electrons relax, without spin, and the atoms and the other core electrons are held. That cost less the 1s level's depth is set against its mean over eight O, or two atoms of that metal, drawn at random from the perfect cell, and the difference is added to the initial-state shift. A defect's cell is aligned with the perfect one on the levels of the half of the atoms that lie furthest from the defect. The atoms described are any hydroxyl's O, the nearest metal to any H on metal and, where electrons are trapped, the nearby metal or pair of metals whose spheres gain most s electrons in r²SCAN. Beside an H, those must also match the metals that hold the electrons in our DFT code. If that leaves no O or no metal, the most changed one is added, which is that within 4 Å whose 1s level the defect moves most, up or down. In, Ga and Zn count as bonded to O within 2.65, 2.35 and 2.5 Å, and to H within 2.45, 2.2 and 2.25, and H to O within 1.3.", "film's_making": "The film is modelled by 7 cubic, periodic and stoichiometric cells of 162 atoms, with no surface and no hydrogen of their own. A learned potential cooled each from a melt, at 10 K/ps from 1,900 to 700 K, at no pressure. 3 more of this film's cells were dropped for beginning to crystallise. r²SCAN relaxed the cells to zero pressure, though a cube keeps a shear stress of about 1 GPa, and aged them: it put a vacancy (neutral, and +2) or a proton at each O, or a hydride beside each metal atom, relaxed, undid that and relaxed again, and kept any form that was over 0.04 eV lower with no O–O or metal–metal bond. A wider search can still find lower ones. A sputtered or ALD film isn't made so, and its structure may differ.", "known_errors": "An initial-state shift can have the wrong sign beside a defect: in our first 450 or so defects, r²SCAN's hole added 0.4 to 1.0 eV at a hydroxyl, and took 0.3 to 1.0 eV from a metal with trapped electrons, 0.2 ± 0.1 from a hydride's metal and 0.1 ± 0.2 from an O beside a vacancy. Beside a charged defect that was alone, with no free carriers, the shifts would be roughly 0.2 eV higher for each positive charge and lower for each negative one, which can be 100% of them, and that isn't added. The few drawn atoms leave the zero of the shifts with a hole unsure by about 0.04 eV, or 8% of a shift of 0.5 eV. In five defects' cells, a cutoff of 600 eV or four k-points moved r²SCAN's shifts by at most 0.01 eV, or 2% of their mean size. Between gases, such shifts were within about 5% of those of PySCF with all electrons, though each metal had only two or three gases. No larger cell was tried, and no second code has repeated a film.", "lab_check": "Against hydroxyls' measured O 1s shifts in eight crystalline hydroxides and oxyhydroxides, r²SCAN's were 14% (0.16 eV) off on average, mostly too small, which passes our bar of 25%. LAK's and HSE06's were 12% off. In amorphous InGaZnO₄, ZnGa₂O₄ and ZnAl₂O₄, seven separations of O 1s from a metal's line, less the same in that metal's own oxide, were 92% (0.23 eV) off in r²SCAN, which misses that bar, though the sources themselves scatter by 0.1 to 0.3 eV. The shifts of metal–metal bonds in GaSe and InSe had the right sign and were 33% too small, but are too few for a test. No shift at a vacancy or a hydride was checked.", "series": "XPS shifts: added H atoms in amorphous In–Ga–Zn oxide (In:Ga:Zn = 2:1:3)", "cell": {"name": "cell 1, site 152", "atoms_with_no_defect": "In24 Ga12 Zn36 O90", "side_Å": 12.56, "film's_density_g/cm³": 6.06}, "charge": "−1", "hydrogen_is": "H on metal", "atoms_within_4_Å_of_the_defect_or_described_below,_by_their_numbers_in_this_cell,_xyz_in_Å": "H 162: 0.00 0.00 0.00; In 23: 0.81 1.54 -0.27; O 102: 1.29 -1.98 -0.61; In 8: -0.54 -1.98 -1.46; O 116: -1.33 2.11 -0.85; O 161: -2.31 -1.31 -0.09; In 13: -2.76 0.94 0.32; O 136: 1.04 -0.71 2.75; O 152: 2.72 0.80 -1.08; O 129: 1.44 2.21 1.68; O 144: -1.83 1.18 2.26; In 15: 1.89 -2.20 1.44; O 109: -1.49 -0.61 -2.81; Zn 37: -1.56 -2.54 1.39; Zn 62: -1.23 1.39 -2.72; Zn 64: -0.78 -0.07 3.41; Zn 56: -0.38 2.60 2.31; In 5: 2.96 -1.30 -1.62; O 141: 0.68 1.67 -3.14; O 83: 0.04 -3.45 1.25; Ga 25: 1.90 1.02 3.15; O 111: 1.73 3.42 -0.71; Zn 41: -3.20 -1.26 -2.02", "about_this_form": ["This form came from a search for H on metal, which usually isn't the lowest at this charge: in r²SCAN a hydroxyl beside a metal–metal bond is often lower."], "atoms": [{"line": "O 1s of atom 83", "is": "the most changed O within 4 Å", "neighbours_(and_how_many_O_each_metal_has)": "Zn at 1.85 Å (3 O), Zn at 1.99 Å (4 O), In at 2.25 Å (6 O)", "from_the_defect_Å": 3.67, "in_the_perfect_film": "Zn at 1.88 Å (3 O), Zn at 2.07 Å (4 O), In at 2.24 Å (6 O), In at 2.39 Å (6 O)", "moved_from_there_Å": 0.69, "initial-state_shift_in_r²SCAN_eV": -0.14, "of_which_the_change_from_the_perfect_film_eV": -0.73, "shift_with_the_hole_eV": {"r²SCAN": -0.36, "LAK": -0.34, "HSE06": -0.38}}, {"line": "In 3d of atom 23", "is": "the nearest metal to an H on metal", "neighbours": "O at 2.15, 2.15, 2.21 and 2.28 Å; H at 1.75 Å; nearest metal Zn at 2.87 Å", "from_the_defect_Å": 1.75, "in_the_perfect_film": "O at 2.10, 2.13, 2.16, 2.23, 2.25 and 2.61 Å; nearest metal Zn at 2.86 Å", "moved_from_there_Å": 0.31, "initial-state_shift_in_r²SCAN_eV": 0.11, "of_which_the_change_from_the_perfect_film_eV": 0.1, "shift_with_the_hole_eV": {"r²SCAN": -0.09, "LAK": -0.1, "HSE06": -0.1}}], "other_atoms_within_4_Å": {"columns": "the atom (and its neighbours), its distance from the defect in Å, its initial-state shift in r²SCAN, and the change in that from the perfect film, in eV", "rows": ["O 102 (In3, was In4) 2.44 -0.45 -0.61", "In 8 (5 O, was 6 O) 2.52 0.38 0.03", "O 116 (In2Zn2) 2.63 -0.05 -0.13", "O 161 (In3Zn2) 2.66 0.44 0.06", "In 13 (6 O) 2.93 0.14 0.12", "O 136 (In2GaZn) 3.03 0.25 -0.23", "O 152 (In2Zn2) 3.03 -0.02 0.02", "O 129 (InGaZn2, was InGaZn) 3.13 -0.33 0.19", "O 144 (InZn3) 3.14 -0.12 0.04", "In 15 (6 O) 3.24 0.05 -0.55", "O 109 (InZn3) 3.24 0.23 0.20", "Zn 37 (3 O) 3.29 0.96 -0.28", "Zn 62 (4 O) 3.29 -0.20 0.05", "Zn 64 (4 O) 3.50 0.14 0.01", "Zn 56 (4 O) 3.50 0.04 0.25", "In 5 (5 O) 3.62 -0.20 -0.40", "O 141 (GaZn3, was InGaZn2) 3.63 0.05 -0.07", "Ga 25 (5 O) 3.82 -0.09 0.00", "O 111 (In2Zn2) 3.90 -0.24 0.05", "Zn 41 (4 O) 3.99 0.30 0.16"]}, "initial-state_shifts_in_r²SCAN_of_the_cell's_90_O": {"mean_change_from_the_perfect_film_of_the_11_within_4_Å_eV": -0.11, "greatest_eV": {"here": 0.64, "at_the_same_sites_in_the_perfect_film": 0.59}, "number_over_+0.8_eV": {"here": 0, "at_the_same_sites_in_the_perfect_film": 0}}, "rough_addition_to_the_shifts_beside_the_defect_if_it_were_alone,_with_no_background_or_free_carriers,_as_a_point_charge_in_the_film's_calculated_static_permittivity_eV": -0.18, "mean_seconds_for_one_hole_on_16_vCPUs,_with_the_last_two_starting_from_r²SCAN's_orbitals": {"the start in PBEsol": 216, "r²SCAN": 496, "LAK": 590, "HSE06": 3296}, "run_times": ["r²SCAN ground state, with core levels and field gradients, in VASP, 2 runs (162 to 163 atoms): 490 to 709 s each on 16 vCPUs (AMD EPYC, Intel Xeon).", "single points with a core hole in r²SCAN, then LAK, then HSE06, in VASP, 2 runs (163 atoms): 4,600 to 4,602 s each on 16 vCPUs (AMD EPYC).", "LAK ground state, with core levels and field gradients, in VASP (163 atoms): 1,324 s on 16 vCPUs (AMD EPYC).", "HSE06 ground state, with core levels and field gradients, in VASP (163 atoms): 3,285 s on 16 vCPUs (AMD EPYC)."]}